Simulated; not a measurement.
{"formula": "Mg2Ir4In2B", "space_group": "I4/mmm", "property": "relaxed structure and formation energy", "method": {"name": "r²SCAN", "program": "our DFT code", "known_error": "On alloys and other crystals with few anions or none in our tests, it missed measured formation enthalpies by 0.05 eV per atom and volumes by 1.5% on average. Its competing phases and elements may have used any of our builds. Put on one zero, their energies agreed within 0.13 meV per atom in nine of ten, but about one magnetic run in fifty ended in another state."}, "notes": ["A learned potential took the relaxation's first steps, and DFT finished it. No distortion of lower symmetry was looked for, except any that an order of spins or orbitals brings, so the crystal may be unstable against one.", "The values with spin–orbit coupling rest on a further run, with no atom moved. All the others leave it out. In our tests on six compounds, our DFT code and VASP differed by 0.01 eV per atom on average in the coupling's effect on the formation energy.", "The hull is built from a list of measured and predicted phases of these elements, in the same method. Most of those were relaxed by a learned potential and then loosely by DFT, which in a few left the potential's cell as it was.", "In our tests the cohesive energies of 22 transition metals missed by 0.4 eV per atom on average, and a compound carries its elements' errors in proportion.", "The states at the Fermi level are averaged over about 0.1 eV.", "Our list of phases has no other structure of this formula, so none was compared."], "values": {"formation_energy_eV_per_atom": -0.384, "energy_above_hull_meV_per_atom": 39, "cohesive_energy_eV_per_atom": 5.15, "band_gap_eV": 0.0, "states_at_fermi_level_per_eV_per_atom": 0.25, "unenhanced_sommerfeld_coefficient_mJ_per_K2_per_mol_of_atoms": 0.59, "density_g_per_cm3": 12.83, "volume_Å3_per_atom": 15.21, "magnetic_order": "none", "formation_energy_with_spin_orbit_eV_per_atom": -0.367, "band_gap_with_spin_orbit_eV": 0.0, "states_at_fermi_level_with_spin_orbit_per_eV_per_atom": 0.24, "dimensions_of_bonding": 3, "is_polar": false, "nearest_neighbours_Å": {"Ir–B": 2.04, "Mg–B": 2.29, "Ir–In": 2.87}, "neighbours": {"Mg": "1 B at 2.29 Å, 8 Ir (4 at 2.69 and 4 at 3.07 Å) and 4 In at 2.97 Å", "Ir": "1 B at 2.04 Å, 4 Mg (2 at 2.69 and 2 at 3.07 Å), 4 In at 2.87 Å and 4 Ir (2 at 2.89 and 2 at 3.02 Å)", "In": "8 Ir at 2.87 Å and 4 Mg at 2.97 Å [cuboctahedron]", "B": "4 Ir at 2.04 Å and 2 Mg at 2.29 Å [BIr₄Mg₂ octahedron]"}, "shortest_distances_of_other_pairs_Å": {"Mg–Mg": 3.27, "In–In": 3.92}, "lowest_mixture_of_other_formulas": [{"formula": "Mg2Ir5InB2", "space_group": "P4/mbm", "share_of_atoms": 0.318, "formation_energy_eV_per_atom": -0.464, "structure_is_from": "Alexandria"}, {"formula": "IrIn2", "space_group": "Fm-3m", "share_of_atoms": 0.286, "formation_energy_eV_per_atom": -0.282, "structure_is_from": "Alexandria"}, {"formula": "Mg2Ir2B", "space_group": "Immm", "share_of_atoms": 0.238, "formation_energy_eV_per_atom": -0.568, "structure_is_by_analogy": true}, {"formula": "Mg2Ir3", "space_group": "C2/m", "share_of_atoms": 0.159, "formation_energy_eV_per_atom": -0.377, "structure_is_from": "the Materials Project"}], "energy_above_that_mixture_meV_per_atom": 39}, "structure": {"cell": {"a": 5.906, "c": 7.849}, "sites": [["Mg", "4e", 0, 0, 0.2916], ["Ir", "8h", 0.2446, 0.2446, 0], ["In", "4d", 0, 0.5, 0.25], ["B", "2a", 0, 0, 0]], "relaxed_in": "r²SCAN", "before_relaxation": {"source": "a calculated one from the Alexandria database", "space_group": "I4/mmm", "cell": {"a": 5.957, "c": 7.921}, "sites": [["Mg", "4e", 0, 0, 0.2907], ["Ir", "8h", 0.2448, 0.2448, 0], ["In", "4d", 0, 0.5, 0.25], ["B", "2a", 0, 0, 0]]}}, "notes_on_the_results": {"notes": ["The formation energy is relative to hcp Mg, fcc Ir, tetragonal In and α-rhombohedral B.", "No lower state came from starting with parallel spins."]}, "run_times": {"relaxation_and_ground_state": ["The learned potential PET-MAD, first guess at the structure, which DFT may not use (9 atoms): 12 s on 4 vCPUs (Intel Xeon).", "Our DFT code, r²SCAN single point, 5 runs (9 atoms): from 8 s (75 k-points, spin-polarised) to 16 s (9×9×9 k-mesh) on 4 vCPUs (AMD EPYC), summing to 56 s.", "Our DFT code, r²SCAN relaxation (9 atoms, 7×7×7 k-mesh, 5 steps): 9 s on 16 vCPUs (AMD EPYC).", "Our DFT code, r²SCAN single point with band energies (9 atoms, 7×7×7 k-mesh, bands at 150 k-points): 19 s on 4 vCPUs (AMD EPYC).", "Our DFT code, r²SCAN single point with density of states (9 atoms, 5×5×5 k-mesh, 10×10×10 k-mesh for the density of states): 13 s on 4 vCPUs (AMD EPYC).", "Our DFT code, r²SCAN+SOC single point with density of states (9 atoms, 5×5×5 k-mesh, 10×10×10 k-mesh for the density of states): 16 s on 16 vCPUs (AMD EPYC).", "Together these used 13 vCPU-minutes."]}}